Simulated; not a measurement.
{"formula": "KCuPu2S4", "space_group": "Cmcm", "property": "magnetic ground state among collinear orders", "method": {"name": "r²SCAN", "program": "dft", "known_error": "On compounds of Ce, Yb and the actinides in our tests, it told rightly whether a magnet has a net moment or is an antiferromagnet in 29 of 41, and gave moments to 30 of 43 that have no magnetic order."}, "notes": ["The moments are spins alone, and a site's is that within a sphere whose radius is about 0.4 of its atom's shortest bond.", "A label such as S1 counts that element's sites, in the structure's order.", "The values with spin–orbit coupling rest on a further run, with no atom moved and the spins started along c. All the others leave it out. A small change in an actinide's spin doesn't show that the coupling matters little.", "A partly filled 5f shell has several states in r²SCAN, and a calculation can end in one that is up to 0.1 eV per atom above the lowest, with another gap and another ranking of the magnetic orders.", "The moments on plutonium are the spins alone, without the orbital moment, which opposes the spin and is usually as large or larger. The real moments on plutonium, and their order, may be quite different, or they may vanish. With five 5f electrons plutonium's real moment is about 1 μB at most, and with six it is zero, so a larger spin here doesn't mean a larger real moment.", "The fillings of the 5f orbitals in these states weren't compared, so some of the difference between them may not be a coupling of the spins.", "r²SCAN puts the filled 5f levels of plutonium too high and the empty ones too low, so the real gap may be much wider than r²SCAN's."], "caution": "Some of these results are doubtful; see the notes after them.", "values": {"magnetic_order": "antiferromagnetic", "kind_of_order_is_decided_in_this_method": true, "net_moment_μB_per_formula_unit": 0.0, "site_moments_μB": {"Cu": [0.03, -0.03], "Pu": [4.7, -4.7], "S1": [0.07, -0.07], "S2": [0.04, -0.04]}, "with_spin_orbit": {"sizes_of_spin_moments_μB": {"Pu": 4.53}}, "without_it_on_the_same_k_points": {"sizes_of_spin_moments_μB": {"Pu": 4.7}}, "list_of_orders": [{"order": "the ground state's order (spins opposed in none of the Pu–Pu pairs at 4.03 Å, none at 4.07 Å, all at 4.12 Å, none at 5.24 Å and none at 5.73 Å)", "energy_meV_per_magnetic_atom": -65}, {"order": "spins opposed in all of the Pu–Pu pairs at 4.03 Å, none at 4.07 Å, all at 4.12 Å, none at 5.24 Å and all at 5.73 Å", "energy_meV_per_magnetic_atom": -61}, {"order": "spins opposed in half of the Pu–Pu pairs at 4.03 Å, none at 4.07 Å, half at 4.12 Å, half at 5.24 Å and half at 5.73 Å", "energy_meV_per_magnetic_atom": -61}, {"order": "spins opposed in all of the Pu–Pu pairs at 4.03 Å, none at 4.07 Å, none at 4.12 Å, none at 5.24 Å and all at 5.73 Å", "energy_meV_per_magnetic_atom": -60}, {"order": "spins opposed in none of the Pu–Pu pairs at 4.03 Å, all at 4.07 Å, half at 4.12 Å, all at 5.24 Å and all at 5.73 Å", "energy_meV_per_magnetic_atom": -50}, {"order": "parallel spins", "energy_meV_per_magnetic_atom": 0}]}, "structure": {"cell": {"a": 4.019, "b": 13.859, "c": 13.773}, "sites": [["K", "4c", 0, 0.1081, 0.25], ["Cu", "4c", 0, 0.8375, 0.25], ["Pu", "8f", 0, 0.3672, 0.0602], ["S", "4a", 0, 0, 0], ["S", "4c", 0, 0.4299, 0.25], ["S", "8f", 0, 0.2602, 0.6137]], "relaxed_in": "r²SCAN", "starting_structure": "a calculated one from the Alexandria database"}, "ground_state": {"method": "r²SCAN", "program": "dft", "energy_above_hull_meV_per_atom": 0}, "notes_on_the_results": {"notes": ["By their coarse meshes of k-points, the list's energies can be several meV off.", "Spins are parallel out to 4.04 Å, and opposed in all of the Pu–Pu pairs at 4.16 Å and in none at 5.23 Å. The spins form (010) layers 3.2 to 3.7 Å apart, two up and two down. The pairs that S bridges at over 140° are Pu–S–Pu at 5.23 Å (143°) and 5.70 Å (180°), all parallel.", "This is the lowest state found from 13 collinear starts. The list's distances and energies, per Pu, are from rougher runs with fewer k-points, on the structure relaxed from parallel spins. With the two compared states relaxed and with the full k-points, this state lies 72 meV per Pu below parallel spins. The list leaves out further states, from −56 up. In the list, the state at 0 is a metal.", "The ground state's band edges weren't searched for again with spin–orbit coupling, so its gap with that may be too wide."]}}